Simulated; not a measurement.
{"formula": "Sr2Ca(AsO4)2", "space_group": "R-3m", "property": "refractive index and optical absorption", "method": {"name": "r²SCAN by independent particles, moved to HSE06's gap, without excitons, local fields, phonons or spin–orbit coupling", "program": "dft", "known_error": "In our tests on 54 crystals with direct gaps over 1.2 eV, it missed the refractive index measured below the gap by 3% on average, while Abbe numbers were about a quarter too high, and absorption near the edge was often only half the measured."}, "notes": ["The onsets share the error of HSE06's gap. In our tests on 19 crystals other than halides to which it gave over 6 eV, HSE06 missed the measured gap, mostly an edge of absorption, by 0.65 eV on average, and was usually too narrow.", "The remaining notes are on the crystal's structure and ground state.", "The gap in r²SCAN is typically 20 to 30% too narrow, by our tests."], "structure": {"cell": {"a": 5.554, "c": 19.77}, "sites": [["Sr", "6c", 0, 0, 0.2015], ["Ca", "3a", 0, 0, 0], ["As", "6c", 0, 0, 0.4035], ["O", "6c", 0, 0, 0.3193], ["O", "18h", 0.1669, 0.8331, 0.0982]], "relaxed_in": "r²SCAN", "starting_structure": "a calculated one, made by putting other elements into a structure from the Materials Project or the Crystallography Open Database and relaxing it with the learned potential PET-OMat"}, "values": {"refractive_index_at_long_wavelengths": 1.76, "electronic_permittivity": 3.11, "refractive_index_at_589_nm": 1.78, "refractive_index_at_589_nm_by_polarisation": {"across c": 1.78, "along c": 1.79}, "birefringence_at_long_wavelengths": 0.011, "birefringence_at_589_nm": 0.011, "abbe_number": 57, "onset_of_direct_absorption_at_1_per_μm_eV": 6.48, "onset_above_band_gap_eV": 0.33, "onset_of_direct_absorption_at_10_per_μm_eV": 7.03, "direct_absorption_at_589_nm_per_μm": 0, "efficiency_of_an_ideal_solar_cell_0.5_μm_thick_by_direct_absorption_percent": 0.0}, "ground_state": {"method": "r²SCAN", "program": "dft", "energy_above_hull_meV_per_atom": 18, "magnetic_order": "none"}, "notes_on_the_results": {"notes": ["Every transition is moved up by 1.11 eV, which makes the least direct gap 6.23 eV, as in HSE06. The band gap in HSE06 is 6.15 eV, and without phonons nothing is absorbed between the two.", "The transition across r²SCAN's least direct gap, at Γ, is forbidden or nearly so: its Kane energy 2|p|²/m is under 0.01 eV. The first transition at that point whose mean Kane energy is 1 eV or more lies 0.24 eV higher.", "Some polarisation reaches 1 per μm at 6.47 eV, and at 6.71 eV all of them do, a spread of 0.25 eV. By axis, it is first reached at 6.47 eV across c and 6.71 eV along c.", "Up to 13 eV, the mean ε₂, smoothed, has peaks of 4.6 at 8.8 eV and 4.0 at 11.9 eV."]}, "run_times": {"this_property": ["HSE06 single point with band energies (13 atoms, 36 k-points, bands at 2 k-points): 16 s on 16 vCPUs (AMD EPYC).", "r²SCAN single point with independent-particle optics, 2 runs (13 atoms, 108 k-points): 13 s (1 k-point for the optics, 40 empty bands) and 8.8 min (54 empty bands) on 4 vCPUs (AMD EPYC).", "Together these used 40 vCPU-minutes."]}}